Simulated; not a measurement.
{"subject": "A step of wet etching: the Ge–H bond of Ge(SiH₃)₃–H, attacked in water by H₂O₂, as an oxidant, with 3 further water molecules", "context": "The cluster is a free molecule that stands for one site of SiGe, with no lattice to hold it. The etchant is met in peroxide baths. Clusters and etchants are crossed systematically, so this needn't be a workable etch, and one step's rate isn't a film's etch rate.", "cluster_smiles": "[SiH3][Ge:1]([SiH3])([SiH3])[H:2]", "etchant_smiles": "[OH:3][OH:4]", "numbered_atoms": "1 is the centre, 2 leaves it, and 3 or an atom like it attacks, and parts from 4. Protons on N, O, S and halogens are free to move, so the names are of the starting forms.", "total_charge": 0, "method": {"search": "A learned potential (OrbMol-v2), with a correction for the solvent that we fitted to DFT, searched at random for the complexes, intermediates and saddles, with protons passing directly or by way of the other molecules. It kept only paths on which the named etchant breaks the named bond, though a water may bind the centre too, and which leave the cluster's other bonds whole. So an attack by another of the molecules, on another bond or on a capping group may be faster. Most of that search ran on a quicker network that we taught to copy the potential, which then refined the lowest. All structures are closed shells, so no path by way of radicals, or of the solid's own electrons and holes, was searched.", "structures_and_vibrations": "B3LYP-D4 in PySCF, in a C-PCM continuum of water with SMD's radii (but at least 2 Å for metals), then converged the lowest candidates, followed each saddle downhill to both its ends by relaxations in short steps, and gave the vibrations, by differences of its forces. Its basis is def2-SVP on H to F, and def2-TZVP on heavier atoms without the main groups' f functions, with diffuse functions on N, chalcogens and halogens. Every structure, vibration and energy here is from DFT or beyond. ", "energies": "Final energies are single points by PySCF, in the def2-TZVPD basis with density fitting, in SMD's continuum of water at 25 °C, with SMD18's radii for Br and I and at least 2 Å for each metal. Elements past Kr have def2's scalar-relativistic core potentials, and there is no other relativity, no spin–orbit coupling and no counterpoise correction. The second continuum is C-PCM, with 1.2 times the van der Waals radii (1.32 Å for H, and at least 2.4 Å for metals) and no surface tensions. The values in a vacuum are on the same structures. There most ions with two or more negative charges don't bind their last electrons, which only the basis holds in. CCSD(T) is a composite estimate of its basis limit in a vacuum, with ωB97M-V's solvation energy added: Hartree–Fock in quadruple zeta, MP2's correlation extrapolated from triple and quadruple zeta (both by PySCF), and Psi4's DLPNO-CCSD(T) less its local MP2 in triple zeta, with its normal cut-offs, but for a tight one on pairs and looser ones on triples. The bases are jun-cc-pV(n+d)Z for H, B to F and Al to Cl, cc-pwCVnZ for the d block, and aug-cc-pwCVnZ less its highest diffuse shell for the heavier p block, with core potentials from Cu on. The d block's outer cores and the heavier p block's d shells are correlated, and other cores are frozen. On 14 small reactions of ours, the local approximation was 0.014 eV (0.6% of their mean size) from canonical CCSD(T) on average, and at most 0.04 eV (3%), and bound every complex a little too weakly.", "charges_and_bond_orders": "Charges, Wiberg's bond orders (both in intrinsic atomic orbitals) and frontier levels are ωB97M-V's in SMD. Atoms are numbered by their lines in that point's own structure, and angles are in degrees.", "free_energies": "A free energy adds to each method's energy the zero-point and thermal terms of a rigid rotor and harmonic oscillator, with Grimme's free-rotor entropy for soft modes, at 1 mol/L. Each state is the lowest arrangement that was found for it, with no symmetry number or entropy of conformers, so values are for one bond. Changes of conformer and of hydrogen bonds, the moves of protons away from an intermediate's centre or within the reactants' and products' complexes, and a metal's uptake of water are all taken to be fast.", "barriers_and_rates": "The barrier is the largest rise in free energy along the path, from the separate reactants, their complex, or any intermediate that is reached before that rise's top. B3LYP-D4, with estimated thermal terms, judges which minima off the path are so reached. But where such a minimum seemed deep enough to raise the barrier, and its way in lay within about 30 kJ/mol of that top, ωB97M-V at 25 °C settles it for all methods. Every method's barrier is along the path that is lowest by ωB97M-V, which needn't be its own lowest. Rates are Eyring's, with no tunnelling or recrossing. The continuum is that of pure water at 25 °C at every temperature, which is a rough stand-in for a hot or concentrated bath, and its own entropy is counted in the energy. Bringing molecules together costs a gas's entropy here, so a barrier from the separate reactants probably grows too fast with temperature, by roughly 15 kJ/mol in 100 K, and these rates give no reliable activation energy."}, "known_errors": "These calculations missed their check against measurements, in every method. On 31 measured rates of molecules in water, ωB97M-V's barriers are 13 kJ/mol (17%) off on average, which is over a hundredfold in rate. It orders 49 of 53 clearly different pairs of molecules' rates rightly, but its differences are about as far off as the measured ones are large. Against 19 etch rates of Si, Ge and their compounds, each taken as one site's barrier, it's 27 kJ/mol (30%) off, and orders only 16 of 21 clear pairs rightly, so it doesn't predict selectivities. Its 22 activation energies are 30 kJ/mol (51%) too low on average. No molecule tested an oxidation, fluoride's attack on Si, or any bond of Si or Ge but Si–O, and nothing tested HfO₂, ZrO₂, a low-k film or any III–V compound but AlN. For bonds of Ge, ωB97M-V rightly makes SiGe slower than Si in TMAH, but with a barrier 40 kJ/mol (46%) too high. That of Ge in H₂O₂ is 57 (83%) too high, which wrongly makes it slower than Si there, though it really etches far faster. In our oxidations by peroxides, ωB97M-V is on average 14 kJ/mol (about 12% of the barrier) above CCSD(T) at 100 highest saddles whose O–O is over 1.7 Å, by up to 49, but on average level with it at 292 shorter ones. So a barrier with a long O–O is probably too high, and its choice between two mechanisms with unlike O–O lengths is unreliable. The products' complex is the lowest oxidised form that was found, which may lie further steps beyond the last saddle. In our own tests, three new searches in place of the one, with an earlier and less thorough way of following them up, moved 102 barriers by 4 kJ/mol (6%) on average, 13 of them by over 10, and by at most 26. Converging and vibrating the structures again in a triple-zeta basis on every atom moved 21 smaller cases' barriers by 1.2 kJ/mol (1.4%) on average, and by at most 4. The forces leave out the grid's response. Adding it, on a finer grid, moved 34 structures' free energies by 0.3 kJ/mol on average (0.4% of a typical barrier), and by at most 3.", "separate_reactants": {"about": "The zero of every level is the cluster alone at 1 mol/L, and the etchant together with its waters at 1 mol/L, each in the continuum.", "cluster": {"centre": "Ge2", "centre's_charge": -0.13, "centre's_neighbours": [{"atoms": "Ge2–H8", "group": "H, which leaves", "length_ang": 1.547, "bond_order": 0.97, "charge": -0.05}, {"atoms": "Ge2–Si1", "group": "SiH₃", "length_ang": 2.391, "bond_order": 0.99, "charge": 0.45, "angle_from_the_leaving_atom": 108}, {"atoms": "Ge2–Si3", "group": "SiH₃", "length_ang": 2.391, "bond_order": 0.99, "charge": 0.45, "angle_from_the_leaving_atom": 109}, {"atoms": "Ge2–Si4", "group": "SiH₃", "length_ang": 2.391, "bond_order": 0.99, "charge": 0.45, "angle_from_the_leaving_atom": 108}], "highest_filled_eV": -9.609, "lowest_empty_eV": 1.008}, "etchant_with_its_waters": {"molecules": "H₂O₂ + 3 H₂O", "highest_filled_eV": -10.452}}, "mechanism": "oxidation in one step", "lowest_path_found": [{"point": "the reactants' complex", "molecules": "GeSi₃H₁₀ + H₂O₂ + 3 H₂O", "free_energy_at_25_C_kJ_per_mol": {"ωB97M-V": 29.6, "PBE0-D3(BJ)": 28.0, "r²SCAN-D4": 29.6, "LC-ωPBE-D3(BJ)": 29.0, "ωB97M-V in C-PCM": 39.0}, "energy_without_thermal_terms_by_ωB97M-V_kJ_per_mol": -20.7, "centre": "Ge2", "centre's_charge": -0.13, "centre's_neighbours": [{"atoms": "Ge2–H5", "group": "H, which leaves", "length_ang": 1.545, "bond_order": 0.96, "charge": -0.06}, {"atoms": "Ge2–Si1", "group": "SiH₃", "length_ang": 2.391, "bond_order": 0.99, "charge": 0.44, "angle_from_the_leaving_atom": 109}, {"atoms": "Ge2–Si3", "group": "SiH₃", "length_ang": 2.392, "bond_order": 0.99, "charge": 0.44, "angle_from_the_leaving_atom": 109}, {"atoms": "Ge2–Si4", "group": "SiH₃", "length_ang": 2.391, "bond_order": 0.99, "charge": 0.45, "angle_from_the_leaving_atom": 108}]}, {"point": "saddle 1", "what": "Between the two ends of its descents, Ge2–O7 forms, H5–O7 forms, Ge2–H5 breaks, O6–O7 breaks, H21 moves from O7 to O9, H23 moves from O8 to O6, H25 moves from O9 to O10 and H26 moves from O10 to O8.", "unstable_mode_per_cm": "846i", "that_mode_mostly_changes": ["H5–O7", "Ge2–H5"], "free_energy_at_25_C_kJ_per_mol": {"ωB97M-V": 161.7, "PBE0-D3(BJ)": 125.0, "r²SCAN-D4": 86.3, "LC-ωPBE-D3(BJ)": 183.8, "ωB97M-V in C-PCM": 166.6}, "energy_without_thermal_terms_by_ωB97M-V_kJ_per_mol": 118.6, "centre": "Ge2", "centre's_charge": -0.09, "centre's_neighbours": [{"atoms": "Ge2–H5", "group": "H, which leaves", "length_ang": 1.676, "bond_order": 0.6, "charge": 0.07}, {"atoms": "Ge2–Si1", "group": "SiH₃", "length_ang": 2.394, "bond_order": 0.98, "charge": 0.46, "angle_from_the_leaving_atom": 105}, {"atoms": "Ge2–Si3", "group": "SiH₃", "length_ang": 2.392, "bond_order": 0.98, "charge": 0.47, "angle_from_the_leaving_atom": 105}, {"atoms": "Ge2–Si4", "group": "SiH₃", "length_ang": 2.394, "bond_order": 0.98, "charge": 0.47, "angle_from_the_leaving_atom": 102}, {"atoms": "Ge2–O7", "group": "OH(O)", "length_ang": 2.949, "bond_order": 0.13, "charge": -0.47, "hydrogen_bonds_accepted": 0, "angle_from_the_leaving_atom": 8}], "other_changing_bonds": [{"atoms": "H5–O7", "length_ang": 1.314, "bond_order": 0.32}, {"atoms": "O6–O7", "length_ang": 1.781, "bond_order": 0.63}]}, {"point": "the products' complex", "molecules": "GeSi₃H₁₀O + 4 H₂O", "free_energy_at_25_C_kJ_per_mol": {"ωB97M-V": -326.6, "PBE0-D3(BJ)": -328.5, "r²SCAN-D4": -327.6, "LC-ωPBE-D3(BJ)": -328.7, "ωB97M-V in C-PCM": -322.0}, "energy_without_thermal_terms_by_ωB97M-V_kJ_per_mol": -383.6, "centre": "Ge2", "centre's_charge": 0.31, "centre's_neighbours": [{"atoms": "Ge2–H5", "group": "H(O), which leaves", "length_ang": 2.948, "bond_order": 0, "charge": 0.38}, {"atoms": "Ge2–Si1", "group": "SiH₃", "length_ang": 2.405, "bond_order": 0.96, "charge": 0.41}, {"atoms": "Ge2–Si3", "group": "SiH₃", "length_ang": 2.402, "bond_order": 0.96, "charge": 0.43}, {"atoms": "Ge2–Si4", "group": "SiH₃", "length_ang": 2.397, "bond_order": 0.97, "charge": 0.44}, {"atoms": "Ge2–O7", "group": "OH", "length_ang": 1.849, "bond_order": 0.73, "charge": -0.85, "hydrogen_bonds_accepted": 0}]}], "barrier": {"at_25_C_kJ_per_mol": {"ωB97M-V": 161.7, "PBE0-D3(BJ)": 125.0, "r²SCAN-D4": 86.3, "LC-ωPBE-D3(BJ)": 183.8, "ωB97M-V in C-PCM": 166.6}, "range_over_the_methods_kJ_per_mol": 97.5, "that_range_as_percent_of_ωB97M-V's_barrier": 60, "by_ωB97M-V_it_runs": "from the separate reactants to saddle 1", "its_parts_by_ωB97M-V_kJ_per_mol": {"energy_in_a_vacuum": 79.3, "the_continuum": 39.3, "zero_point_energy": -6.8, "thermal_enthalpy": 1.8, "minus_T_times_entropy": 48.0}, "the_same_rise_by_the_structures'_B3LYP-D4_kJ_per_mol": 116.0}, "rates": [{"celsius": 25, "barrier_by_ωB97M-V_kJ_per_mol": 161.7, "log10_of_the_rate_per_second_with_1_mol_per_L_of_etchant": {"ωB97M-V": -15.5, "PBE0-D3(BJ)": -9.1, "r²SCAN-D4": -2.3, "LC-ωPBE-D3(BJ)": -19.4, "ωB97M-V in C-PCM": -16.4}, "log10_of_the_dilute_rate_constant_from_the_separate_reactants_by_ωB97M-V_L_per_mol_s": -15.5}, {"celsius": 80, "barrier_by_ωB97M-V_kJ_per_mol": 171.3, "log10_of_the_rate_per_second_with_1_mol_per_L_of_etchant": {"ωB97M-V": -12.5, "PBE0-D3(BJ)": -7.0, "r²SCAN-D4": -1.3, "LC-ωPBE-D3(BJ)": -15.7, "ωB97M-V in C-PCM": -13.2}}], "net_reaction": {"about": "That bond's reaction with the neutral reagent, between separate molecules in the continuum with no explicit water, each at 1 mol/L but for water, which is pure. The path's own products may differ from these, as by taking up water. Against eight measured equilibria, ωB97M-V's net reactions are 28 kJ/mol (109%) too favourable for the four in which HF replaces a borate's OH, and 6 (47%) off on average for the rest.", "smiles": "OO + [SiH3][GeH]([SiH3])[SiH3] >> O + [OH][Ge]([SiH3])([SiH3])[SiH3]", "free_energy_at_25_C_kJ_per_mol": {"ωB97M-V": -340.3, "PBE0-D3(BJ)": -335.9, "r²SCAN-D4": -337.1, "LC-ωPBE-D3(BJ)": -340.2, "CCSD(T)": -348.8, "ωB97M-V in C-PCM": -334.3}, "energy_without_thermal_terms_by_ωB97M-V_kJ_per_mol": -356.9}, "starts_in_the_search": 8821, "doubts": ["Some of these results are doubtful; see the notes after them."], "series": ["Ge–H, with H or SiH₃ on the centre, in which what changes is the number of SiH₃ groups on the centre", "Ge–H, with OH or SiH₃ on the centre, in which what changes is the number of SiH₃ groups on the centre", "Ge–H, with F or SiH₃ on the centre, in which what changes is the number of SiH₃ groups on the centre", "Ge–H, with SiH₃ or GeH₃ on the centre, in which what changes is the number of GeH₃ groups on the centre", "M–H with three M′H₃ groups, in which what changes is the elements M and M′", "Ge(SiH₃)₃–H with each etchant"], "structures_ang": {"the separate cluster": ["Si 1.517 1.681 0.146", "Ge -0.335 0.299 -0.470", "Si 0.434 -1.801 -1.315", "Si -1.781 -0.033 1.405", "H 1.044 3.000 0.644", "H 2.298 1.022 1.225", "H 2.415 1.908 -1.017", "H -1.134 1.016 -1.584", "H 1.203 -2.516 -0.263", "H -0.711 -2.656 -1.726", "H 1.320 -1.600 -2.492", "H -2.950 -0.870 1.029", "H -2.279 1.270 1.921", "H -1.041 -0.719 2.496"], "the reactants' complex": ["Si -1.780 0.017 1.150", "Ge -0.736 1.564 -0.345", "Si 1.156 2.570 0.717", "Si -2.298 3.252 -1.000", "H -0.265 0.818 -1.612", "O -0.788 -2.479 -1.526", "O 0.334 -2.813 -2.372", "O 2.123 -0.967 -1.558", "O 0.147 -3.533 0.772", "O 2.057 -1.557 1.157", "H -2.529 0.775 2.186", "H -0.767 -0.826 1.833", "H -2.735 -0.865 0.430", "H 0.700 3.444 1.830", "H 2.056 1.528 1.279", "H 1.930 3.397 -0.246", "H -1.669 4.221 -1.935", "H -3.480 2.650 -1.670", "H -2.766 3.993 0.201", "H -0.529 -2.891 -0.656", "H 1.005 -2.115 -2.126", "H 1.716 -0.094 -1.674", "H 2.137 -1.110 -0.583", "H -0.492 -3.517 1.501", "H 0.823 -2.858 1.011", "H 2.910 -1.800 1.551", "H 1.742 -0.805 1.685"], "saddle 1": ["Si -2.023 0.476 1.156", "Ge -0.584 -1.428 0.965", "Si 0.937 -1.688 2.792", "Si -1.697 -3.434 0.282", "H 0.392 -1.088 -0.354", "O 2.169 0.345 -2.440", "O 1.154 -0.429 -1.197", "O 0.271 2.122 -3.161", "O 1.652 1.624 0.418", "O 0.028 3.440 -0.792", "H -3.210 0.121 1.976", "H -2.472 0.898 -0.195", "H -1.301 1.597 1.808", "H 0.187 -2.045 4.023", "H 1.919 -2.760 2.489", "H 1.656 -0.407 3.012", "H -0.700 -4.503 0.023", "H -2.618 -3.874 1.362", "H -2.480 -3.180 -0.954", "H 2.193 -0.429 -3.028", "H 1.348 0.329 -0.557", "H 0.618 2.668 -3.882", "H 0.989 1.460 -2.964", "H 1.386 1.456 1.335", "H 1.032 2.323 0.084", "H 0.056 3.007 -1.684", "H -0.900 3.399 -0.518"], "the products' complex": ["Si -1.151 0.834 -1.400", "Ge -1.119 0.240 0.930", "Si -2.749 -1.440 1.470", "Si -1.174 2.162 2.361", "H 1.811 0.559 0.958", "O 2.556 1.170 0.702", "O 0.533 -0.496 1.316", "O 1.788 -1.684 -2.548", "O 0.857 -2.733 -0.205", "O 2.807 0.790 -1.984", "H -2.467 1.448 -1.718", "H -0.964 -0.370 -2.249", "H -0.076 1.813 -1.701", "H -4.115 -0.928 1.192", "H -2.647 -1.808 2.906", "H -2.507 -2.652 0.644", "H -1.081 1.747 3.785", "H -0.030 3.054 2.040", "H -2.445 2.902 2.149", "H 2.237 2.057 0.927", "H 0.673 -1.323 0.787", "H 2.141 -0.778 -2.352", "H 1.024 -1.532 -3.124", "H 1.172 -2.378 -1.076", "H -0.031 -3.080 -0.381", "H 2.248 1.454 -2.417", "H 2.708 0.971 -1.013"]}, "notes_on_the_results": {"doubts": ["The structures' own method gives a barrier 46 kJ/mol lower, so ωB97M-V's own saddle may lie elsewhere."]}, "run_times": ["search by a learned potential (OrbMol-v2) plus a model of solvation (27 atoms): 838 s on 32 vCPUs (AMD EPYC).", "convergence of saddles, with the descents to their ends, by B3LYP-D4 in C-PCM water, in PySCF (27 atoms): 1,011 s on 8 vCPUs (AMD EPYC).", "relaxation of the lowest candidates by B3LYP-D4 in C-PCM water, in PySCF, 2 runs (27 atoms): 391 to 478 s each on 8 vCPUs (Intel Xeon).", "vibrations by B3LYP-D4 in C-PCM water, in PySCF, 5 runs (14 to 27 atoms): 105 to 1,176 s each on 16 vCPUs (AMD EPYC, Intel Xeon).", "search by a learned potential (OrbMol-v2) plus a model of solvation, 3 runs (13 to 15 atoms): 23 to 121 s each on 16 vCPUs (AMD EPYC).", "relaxation of the lowest candidates by B3LYP-D4 in C-PCM water, in PySCF, 5 runs (3 to 15 atoms): 17 to 130 s each on 4 vCPUs (AMD EPYC).", "vibrations by B3LYP-D4 in C-PCM water, in PySCF, 3 runs (3 to 13 atoms): 7 to 184 s each on 4 vCPUs (AMD EPYC, Intel Xeon).", "search by a learned potential (OrbMol-v2) plus a model of solvation, 2 runs (3 to 4 atoms): 10 to 60 s each on 4 vCPUs (AMD EPYC).", "def2-TZVPD single points in PySCF, in four functionals in SMD water, and in ωB97M-V also in C-PCM and a vacuum, 8 runs (3 to 27 atoms): 18 to 1,086 s each on 4 vCPUs (AMD EPYC, Intel Xeon)."]}